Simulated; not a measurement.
{"formula": "La6Co2Pd", "space_group": "P-31m", "property": "magnetic ground state among collinear orders", "method": {"name": "r²SCAN+rVV10", "program": "dft", "known_error": "On metals of V to Ni other than oxides and halides in our tests, it told rightly whether a magnet has a net moment or is an antiferromagnet in 82 of 96, made strong magnets' net moments 14% too large on average, and gave moments to 13 of 22 that have no magnetic order. Its competing phases and elements may have used any of our builds. Put on one zero, their energies agreed within 0.13 meV per atom in nine of ten, but about one magnetic run in fifty ended in another state."}, "notes": ["r²SCAN puts the magnetic metals Cr, Fe and Co too low in energy beside many of their compounds, so one that has been made can seem unstable, most of all where that element is among its competing phases."], "structure": {"cell": {"a": 7.038, "c": 6.685}, "sites": [["La", "6k", 0.3535, 0, 0.2289], ["Co", "2c", "1/3", "2/3", 0], ["Pd", "1a", 0, 0, 0]], "relaxed_in": "r²SCAN+rVV10", "starting_structure": "a calculated one from the Alexandria database"}, "values": {"magnetic_order": "none", "kind_of_order_is_decided_in_this_method": true, "net_moment_μB_per_formula_unit": 0.0}, "ground_state": {"method": "r²SCAN+rVV10", "program": "dft", "energy_above_hull_meV_per_atom": 132}, "notes_on_the_results": {"notes": ["No lower state came from starting with parallel or opposed spins. The first, coarse run had moments, which died in the relaxation."]}}